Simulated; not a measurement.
{"molecule": "GaCl3(thf)", "what": "The cross section and rate for the ionisation of trichloro(tetrahydrofuran)gallium by electrons, with its polarisability, in the gas", "formula": "C4H8Cl3GaO", "ligands": {"thf": "tetrahydrofuran"}, "about": "Each species is calculated as one molecule in vacuum, in its lowest form found. Molecules are chosen to fill series, and some have never been made.", "series": ["The ions of MCl3(thf), in the gas", "The ions of Ga(thf)X3, in the gas", "The ions of GaCl3L (L neutral), in the gas"], "method": {"structure": "The lowest form found of the neutral, a singlet, from starts that the learned potential OrbMol-v2 proposed. It was relaxed in ωB97X-D3(BJ), in PySCF.", "cross_section": "The binary-encounter-Bethe (BEB) model of Kim and Rudd (Phys. Rev. A 50, 3954), a formula with no fitted constant, on the binding and kinetic energies of Hartree–Fock orbitals from PySCF 2.15.1. Those are in def2-TZVP. The level with the largest share (93%) of the orbital that ωB97X-D3(BJ)'s ion lacks is moved to ωB97M-V's vertical ionisation energy, as is any that lies above that, and the others keep Hartree–Fock's energies, which are often too deep. The rates depend strongly on those levels, so they're rougher than the peak. It's the total over all the ions that a collision gives, but leaves out excitation followed by autoionisation. Orbitals of like energies are listed together. Atoms beyond Ne have that basis uncontracted, and SBKJC core potentials, after Huo and Kim (Chem. Phys. Lett. 319, 576). Ionisation from those cores is left out.", "on_G₀W₀'s_levels": "The same sum, on ωB97X-D3(BJ)'s orbitals in that basis, with their binding energies from PySCF's G₀W₀ (density-fitted, by analytic continuation), and with no level moved. Each estimates a band of the photoelectron spectrum, without spin–orbit coupling, though beyond about 20 eV a real band often breaks up into satellites. Levels that DFT puts deeper than 40 eV only keep DFT's energies, and are marked so. A level's make-up is Löwdin's, in the free atoms' orbitals.", "dipole_and_polarisability": "ωB97M-V without its VV10 term, in PySCF, with all electrons in x2c-TZVPPall and diffuse functions. The polarisability is the electronic part alone, from the dipole in small static fields."}, "checks_against_measurements": ["On 13 measured peak cross sections of main-group molecules (etchants, CO2 and halides of Si, Ga, Ge and Sn), BEB on Hartree–Fock's levels is off by a mean of 1.54 Å² (20.6%), and it misses the limits that were set beforehand (20% in values, 50% in their differences, and 85% of those with the right sign). Its mean signed error is -9.8%, and its largest is 3.71 Å². Its differences between related molecules are 38% off, and 10 of the 11 that are clearly not zero have the right sign. On those 13, BEB on G₀W₀'s levels is off by 22.7%, and misses the limits too. On 7 more (alcohols, oxides of nitrogen and C2H2), which are too few to judge, the two are off by 12.5% and 20.6%, or 16.1% and 19.5% with a rough value for SiMe4.", "The rates, and the cross sections away from the peak, aren't checked.", "On 240 measured photoelectron bands up to 20 eV, of 50 small closed-shell molecules with no metal (matched in order), G₀W₀ is off by a mean of 0.24 eV (1.6%) and at most 1.0 eV, which passes the limit of 3% that was set beforehand. On 58 measured first bands of closed shells, many with heavy atoms, G₀W₀ is off by a mean of 0.15 eV (1.3%) and at most 0.5 eV, which passes the limit of 3% that was set beforehand. Radicals' aren't checked.", "On 16 measured polarisabilities (of hydrides, halides, three metallocenes and OsO4), ωB97M-V is off by a mean of 0.31 Å³ (3.6%), which passes the limit of 6% that was set beforehand, as do its trends. It had no case like this one, so this counts as unchecked."], "vertical_ionisation_energy_eV": {"ωB97M-V": 10.94, "PBE0-D3(BJ)": 10.39, "r²SCAN-D4": 10.0, "B2GP-PLYP-D3(BJ)": 10.74}, "Hartree–Fock_orbitals_[binding_eV,kinetic_eV,electrons]": [[11.8, 23.9, 2, "moved to the ionisation energy"], [12.1, 26.2, 6], [12.4, 26.1, 4], [13.3, 41.2, 2], [13.6, 26.0, 2], [13.7, 32.2, 2], [14.1, 29.6, 2], [14.4, 36.9, 2], [15.0, 35.9, 4], [16.3, 33.0, 2], [16.9, 37.6, 2], [17.4, 27.2, 2], [17.9, 42.2, 2], [20.1, 34.5, 2], [20.5, 36.9, 2], [23.3, 37.7, 2], [23.6, 42.3, 2], [28.4, 37.7, 2], [28.6, 31.0, 4], [29.1, 25.2, 2], [30.2, 40.7, 2], [33.5, 342.4, 10], [39.5, 68.6, 2], [124.5, 166.7, 6], [180.5, 88.5, 2], [307.4, 436.0, 8], [561.8, 794.4, 2]], "BEB_cross_section_Å²": {"12 eV": 0.132, "15 eV": 2.15, "20 eV": 6.92, "30 eV": 14.0, "50 eV": 20.3, "70 eV": 21.9, "100 eV": 21.5, "200 eV": 17.4, "500 eV": 10.4, "1000 eV": 6.4}, "its_peak": {"eV": 78, "Å²": 22.0}, "BEB_rate_coefficient_for_Maxwellian_electrons_m³_per_s": {"kT = 2 eV": {"value": 2.9e-16, "with_the_methods'_highest_and_lowest_ionisation_energies": [2.9e-16, 3.5e-16]}, "kT = 3 eV": {"value": 3e-15, "with_the_methods'_highest_and_lowest_ionisation_energies": [3e-15, 3.4e-15]}, "kT = 5 eV": {"value": 2.4e-14, "with_the_methods'_highest_and_lowest_ionisation_energies": [2.4e-14, 2.5e-14]}, "kT = 10 eV": {"value": 1.4e-13, "with_the_methods'_highest_and_lowest_ionisation_energies": [1.4e-13, 1.4e-13]}}, "on_G₀W₀'s_levels": {"G₀W₀_levels_[binding_eV,kinetic_eV,electrons,make-up]": [[11.1, 24.2, 2, "100% Cl 3p"], [11.4, 27.9, 8, "96% Cl 3p"], [11.7, 31.8, 2, "78% Cl 3p"], [12.0, 46.8, 2, "40% O 2p, 22% Cl 3p"], [12.8, 27.8, 4, "72% Cl 3p"], [13.4, 29.4, 2, "45% C 2p, 38% H 1s"], [13.5, 38.9, 2, "74% C 2p"], [13.9, 34.8, 2, "69% C 2p, 22% H 1s"], [14.0, 42.1, 2, "28% C 2p, 25% Cl 3p"], [15.2, 34.2, 2, "39% C 2p"], [15.7, 34.4, 2, "34% C 2p"], [16.3, 27.7, 2, "65% C 2p, 30% H 1s"], [16.4, 42.1, 2, "37% C 2p, 31% O 2p"], [18.3, 32.4, 2, "54% C 2p, 21% O 2p"], [18.6, 36.9, 2, "36% C 2p, 31% O 2p"], [21.0, 39.5, 2, "32% C 2p, 28% C 2s"], [21.1, 44.1, 2, "33% C 2s, 27% H 1s"], [24.1, 81.4, 4, "66% Cl 3s"], [24.7, 91.4, 2, "61% Cl 3s, 20% Ga 3d"], [25.1, 49.0, 2, "45% C 2s"], [26.2, 55.3, 2, "43% C 2s"], [27.1, 350.1, 4, "98% Ga 3d"], [27.2, 274.6, 6, "79% Ga 3d"], [33.6, 67.3, 2, "59% O 2s"], [106.4, 165.5, 6, "100% Ga 3p", "DFT's"], [157.2, 87.8, 2, "100% Ga 3s", "DFT's"], [281.4, 435.5, 8, "99% C 1s", "DFT's"], [525.3, 793.8, 2, "100% O 1s", "DFT's"]], "BEB_cross_section_Å²": {"12 eV": 0.376, "15 eV": 3.14, "20 eV": 8.61, "30 eV": 16.5, "50 eV": 23.0, "70 eV": 24.4, "100 eV": 23.9, "200 eV": 19.2, "500 eV": 11.5, "1000 eV": 7.09}, "its_peak": {"eV": 75, "Å²": 24.5}, "BEB_rate_coefficient_for_Maxwellian_electrons_m³_per_s": {"kT = 2 eV": 4.2e-16, "kT = 3 eV": 4.1e-15, "kT = 5 eV": 3e-14, "kT = 10 eV": 1.6e-13}, "agreement": "Its first level, at 11.13 eV, is 2% above ωB97M-V's vertical ionisation energy without its spin–orbit shift. Its peak is 12% above that on Hartree–Fock's levels, and its rate at kT = 3 eV is 34% above theirs."}, "in_ωB97M-V": {"dipole_moment_D": 6.75, "mean_polarisability_Å³": 17.5}, "atoms_in_ωB97X-D3(BJ)_Å": "Ga 0.000 0.000 0.000; Cl 1.918 0.966 0.211; Cl -0.954 0.228 -1.904; Cl -0.221 -1.855 1.047; C -0.530 2.782 2.826; C -1.497 3.443 1.839; C -1.342 2.573 0.602; O -1.087 1.234 1.135; C -0.745 1.302 2.557; H -0.733 3.043 3.875; H 0.509 3.060 2.592; H -1.253 4.494 1.630; H -2.531 3.398 2.216; H -0.473 2.867 -0.007; H -2.232 2.503 -0.036; H -1.598 0.881 3.110; H 0.143 0.678 2.725", "run_times": ["ωB97X-D3(BJ) relaxations of a neutral species, with its vibrations, and its single points in four functionals and with spin–orbit coupling, and its ions at that structure, its Hartree–Fock orbitals and its dipole in small fields, in PySCF (17 atoms): 1,510 s on 8 vCPUs (AMD EPYC).", "ωB97X-D3(BJ) single points of a neutral and its cation, with the neutral's Hartree–Fock orbitals and G0W0 levels, in PySCF (17 atoms): 246 s on 8 vCPUs (Intel Xeon)."]}